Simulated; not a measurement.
{"formula": "CdGa2S4", "space_group": "I-4", "property": "relaxed structure and ground state", "method": {"name": "vdW-DF-cx", "program": "VASP 6.6.1", "in_general": "The crystal is relaxed with density functional theory in VASP, a plane-wave PAW code, using vdW-DF-cx, a nonlocal van der Waals functional, with spin. DFT starts from a learned potential's guess (PET-MAD or PET-OMat) where that lies near the starting structure, and from the starting structure too where the guess goes far. A few collinear magnetic orders are tried wherever a moment survives, and the relaxation keeps the starting symmetry unless such an order lowers it. All this is at 0 K, for perfectly ordered crystals, without zero-point energy, spin–orbit coupling or a Hubbard U. VASP gives the energies, forces and stresses, and our own optimiser moves the atoms and the cell, with the stress corrected for the finite cutoff."}, "structure": {"cell": {"a": 5.523, "c": 10.179}, "sites": [["Cd", "2a", 0, 0, 0], ["Ga", "2b", 0, 0, 0.5], ["Ga", "2c", 0, 0.5, 0.25], ["S", "8g", 0.2264, 0.2369, 0.6388]], "relaxed_in": "vdW-DF-cx", "starting_structure": "a measured one from the Crystallography Open Database", "before_relaxation": {"space_group": "I-4", "cell": {"a": 5.576, "c": 10.074}, "sites": [["Cd", "2a", 0, 0, 0], ["Ga", "2b", 0, 0, 0.5], ["Ga", "2c", 0, 0.5, 0.25], ["S", "8g", 0.23, 0.24, 0.64]]}}, "values": {"volume_Å3_per_atom": 22.18, "density_g_per_cm3": 4.07, "formation_energy_eV_per_atom": -0.709, "band_gap_eV": 2.17, "least_direct_gap_eV": 2.17, "magnetic_order": "none"}, "measured": ["Measured at an unlisted temperature: a = 5.576 Å and c = 10.074 Å (Hahn et al., Zeitschrift für anorganische und allgemeine Chemie 279, 241, 1955; COD 1537372). The relaxed volume is 0.9% smaller. In the measured cell, the relaxed fractional coordinates put every atom within 0.03 Å of its measured place."], "notes_on_the_results": {"notes": ["Relaxed CdGa₂S₄: space group I-4, 7 atoms in the primitive cell, 22.18 Å³ per atom, 4.07 g/cm³", "Neighbours: Cd has 4 S at 2.53 Å [CdS₄ tetrahedron]. Ga1 has 4 S at 2.30 Å [GaS₄ tetrahedron, angles 104 to 112°]. Ga2 has 4 S at 2.30 Å [GaS₄ tetrahedron, angles 104 to 121°]. S has 2 Ga at 2.30 Å (110° apart) and 1 Cd at 2.53 Å. The shortest Cd–Ga distance is 3.76 Å and Ga–Ga 3.76 Å.", "Formation energy: −0.709 eV per atom, from hcp Cd (space group P6_3/mmc), α-Ga (space group Cmce) and orthorhombic S₈ (space group Fddd).", "Magnetism: no moments survive from a start with parallel spins.", "Band gap (vdW-DF-cx): 2.17 eV, direct, at Γ."]}, "run_times": {"this_calculation": ["VASP, vdW-DF-cx single point, 2 runs (7 atoms): 38 s (32 k-points, spin-polarised, light settings) and 38 s (128 k-points) on 16 vCPUs.", "The learned potential PET-OMat, finite-difference Hessian to precondition DFT's relaxation (7 atoms): 10 s on 4 vCPUs (Intel Xeon).", "VASP, vdW-DF-cx relaxation (7 atoms, 32 k-points, 3 steps): 49 s on 16 vCPUs (AMD EPYC).", "VASP, vdW-DF-cx single point with band energies (7 atoms, 4×4×4 k-mesh, bands at 98 k-points): 52 s on 16 vCPUs (AMD EPYC).", "Together these used 48 vCPU-minutes."]}}